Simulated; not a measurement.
{"formula": "PbMn3(PO4)3", "space_group": "Imma", "property": "magnetic ordering temperature, exchange couplings and magnons", "method": {"name": "r²SCAN+U (U = 1.7 eV on Mn) fit to collinear orders' energies, with a classical Monte Carlo", "program": "The DFT code and UppASD 6.0.2", "known_error": "On oxides and fluorides with a U it was mostly too low, and came within a quarter of the measured ordering temperature for 7 of 9 in our first test but only 1 of 11 in a second, where it gave 0.1 to 2 times the measured one, and it was far too high for a ferromagnetic iodide."}, "notes": ["The couplings are from the energies of collinear orders, with the relaxed crystal held. 21 runs were made, in cells of up to 76 atoms. The k-meshes have 24 to 45 points.", "The magnons are from linear spin-wave theory without anisotropy.", "The Curie–Weiss temperature is much rougher than an ordering temperature, and can have the wrong sign where couplings compete.", "A coupling's neighbours are the number of such pairs that an atom of its first site has, on average.", "With a U the couplings and magnons may still be too strong. Classical spins order too low, which can hide that in the temperature.", "An element's sites are numbered as they come in the structure.", "The values leave out spin–orbit coupling.", "The remaining notes are on the crystal's structure and ground state.", "In our tests on oxides of divalent Mn or Ni, the gap in r²SCAN with a U was mostly too narrow, by up to 1.8 eV.", "r²SCAN+U can choose the wrong magnetic order, or give one to a crystal that really has none."], "caution": "The crystal's structure or ground state is in some doubt; see the notes after the results.", "values": {"neel_temperature_K": 41, "mean_field_temperature_K": 77, "curie_weiss_temperature_K": 46, "model_keeps_the_order": true, "magnon_bandwidth_meV": 18, "fastest_magnon_speed_km_per_s": 0.86, "slowest_magnon_speed_km_per_s": 0.43, "mean_spins_with_what_they_induce_μB": {"Mn1": 4.0, "Mn2": 5.0}, "chief_couplings": [{"pair": "Mn2–Mn2", "distance_Å": 3.27, "neighbours": 1, "spins": "opposed", "J_meV": -0.65}, {"pair": "Mn2–Mn2", "distance_Å": 4.97, "neighbours": 2, "spins": "parallel", "J_meV": -0.33}, {"pair": "Mn2–Mn2", "distance_Å": 5.16, "neighbours": 2, "spins": "parallel", "J_meV": -0.36}, {"pair": "Mn2–Mn2", "distance_Å": 6.66, "neighbours": 2, "spins": "parallel", "J_meV": -0.33}, {"pair": "Mn2–Mn2", "distance_Å": 7.17, "neighbours": 2, "spins": "parallel", "J_meV": -0.13}, {"pair": "Mn1–Mn2", "distance_Å": 3.58, "neighbours": 4, "spins": "parallel", "J_meV": 5.77}, {"pair": "Mn1–Mn2", "distance_Å": 5.97, "neighbours": 4, "spins": "opposed", "J_meV": 0.06}, {"pair": "Mn1–Mn1", "distance_Å": 6.14, "neighbours": 4, "spins": "parallel", "J_meV": 0.97}, {"pair": "Mn1–Mn1", "distance_Å": 6.96, "neighbours": 2, "spins": "opposed", "J_meV": -1.94}]}, "structure": {"cell": {"a": 10.328, "b": 13.917, "c": 6.661}, "sites": [["Pb", "4e", 0, 0.25, 0.3864], ["Mn", "4a", 0, 0, 0], ["Mn", "8g", 0.25, 0.6325, 0.25], ["P", "4e", 0, 0.25, 0.908], ["P", "8g", 0.25, 0.073, 0.25], ["O", "8h", 0, 0.1602, 0.0403], ["O", "8i", 0.1181, 0.25, 0.7645], ["O", "16j", 0.1385, -0.0007, 0.1986], ["O", "16j", 0.2076, 0.1333, 0.4287]], "relaxed_in": "r²SCAN+U (U = 1.7 eV on Mn)", "starting_structure": "a measured one from the Crystallography Open Database"}, "ground_state": {"method": "r²SCAN+U", "program": "dft", "energy_above_hull_meV_per_atom": 0, "magnetic_order": "antiferromagnetic"}, "notes_on_the_results": {"notes": ["They are fitted to E = −Σ J e·e over pairs of unit vectors, so a positive J favours parallel spins. There are 14 couplings, out to 7.4 Å, which take in those of longer bonds. Of the couplings, 5 are too small to tell from none, and taken as none. The fit misses the energies by 0.05 meV per spin, where those energies span 17 meV per spin.", "All of one atom's couplings add up to: Mn1 +30.6, Mn2 +9.78 meV. In such a sum each counts as positive where it favours this order. In the model, parallel spins lie 1.6 meV per spin above this order, with the structure held.", "In the model this order is stable against every small turn, so no spiral, canting or other order lies lower.", "With the same couplings, quantum spins that all had one S would have mean-field and Curie–Weiss temperatures (S + 1)/S times as large as these classical ones. But the model's moments differ in size, and if the real spins do too, no such factor holds.", "The remaining notes are on the crystal's structure and ground state.", "The ground state's band edges weren't searched for again with spin–orbit coupling, so its gap with that may be too wide."]}, "run_times": {"this_property": ["r²SCAN+U single point, 21 runs (spin-polarised): from 18 s (38 atoms, 45 k-points) to 1.8 min (76 atoms, 30 k-points) on 16 vCPUs (AMD EPYC), summing to 21 min.", "UppASD, classical Heisenberg Monte Carlo temperature scan with the model's ground state and spin waves (12 spins and 80 couplings per cell, supercells of some thousands of spins): 27 s on 16 vCPUs (AMD EPYC).", "Together these used 5.6 vCPU-hours."]}}